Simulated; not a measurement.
{"material": "amorphous Ta₉₃Pb₇ oxide", "family": "optical oxide films and glasses", "design": {"base": "Ta", "second": "Pb", "second_percent": 7, "third": null, "third_percent": 0, "fourth": null, "fourth_percent": 0}, "nominal_atomic_percent": {"O": 70.54, "Pb": 2.06, "Ta": 27.39}, "method": "One cell of this glass, which learned potentials quenched from the melt and DFT then relaxed. One cell's values scatter about the glass's. Springs kept the hot anions from pairing. So fast a quench leaves more disorder than a real glass has, and the composition may really crystallise or unmix. VASP then calculated the cells in r²SCAN+rVV10 at one k-point, without spin. A cell counts as relaxed if no force is over 0.15 eV/Å. A learned potential proposes how the ions follow a strain or a field, and directions in which it slides are pinned. That can leave one cell's modulus a fifth too high. The moduli are Voigt's averages, an upper bound. Neighbours are counted within 1.32 times the cation's usual distance to its three nearest anions, and their means are over the cations. The mean bond length averages each kind of bond's median. The formation energy is from the elements' crystals and molecules, whose runs had their own cutoff and k-meshes, with no correction. The electrons' responses are plain r²SCAN's. The spectrum is of independent electrons on a finer mesh, with the empty bands raised by HSE06's shift. Tauc's line is fitted where α is 30,000 to 200,000 per cm, and no gap is given where it ends well below the cells' lowest transitions. The index is at 633 nm, from ε∞ in a finite field, with that spectrum's dispersion.", "check_against_measurements": {"summary": "Against measurements on dense films and bulk glasses of oxides and oxynitrides, this method's mean error, and its root-mean-square error in a change, were: density 1% low and 5% (45 cases); Young's modulus 18% low and 21% (29 cases); index 1% high and 3% (34 cases); dielectric constant κ 3% low and 37% (76 cases); Tauc gap 13% low and 23% (31 cases, and 1 with no value). Over amorphous materials of all sorts, they were 1% high and 2% for 50 bond lengths, and 1% high and 13% for 53 coordination numbers. No formation energy or thermal conductivity was compared.", "properties": {"density": {"bar": "met", "least_change_taken_as_resolved": "12%"}, "Young's modulus": {"bar": "missed, with an error in a change of 21% (23% among films), against a bar of 11% and 64% for predicting no change", "least_change_taken_as_resolved": "26%"}, "refractive index": {"bar": "missed, with an error in a change of 4.1% among films, against a bar of 3.5% and 19% for predicting no change", "least_change_taken_as_resolved": "7%"}, "dielectric constant κ": {"bar": "missed, with an error in a change of 37% (45% among films), against a bar of 15% and 90% for predicting no change", "least_change_taken_as_resolved": "57%"}, "Tauc gap": {"bar": "missed, with an error in a change of 23%, against a bar of 9% and 39% for predicting no change", "least_change_taken_as_resolved": "26%"}, "mean bond length": {"bar": "missed, with an error in a change of 2.7% among films, against a bar of 2% and 22% for predicting no change", "least_change_taken_as_resolved": "4%"}, "mean coordination number": {"bar": "missed, with an error in a change of 13% (15% among films), against a bar of 10% and 69% for predicting no change", "least_change_taken_as_resolved": "17%"}}}, "atoms_in_the_cell": {"O": 72, "Pb": 2, "Ta": 28}, "density_g_per_cm3": 7.866, "youngs_modulus_gpa": 99.29, "mean_coordination": 5.833, "mean_bond_length_angstrom": 2.014, "formation_energy_ev_per_atom": -2.96, "static_dielectric_constant": 19.742, "refractive_index": 2.143, "tauc_gap_ev": 4.511, "bulk_modulus_gpa": 74.36, "shear_modulus_gpa": 38.863, "electronic_dielectric_constant": 4.394, "hse06_gap_between_levels_at_gamma_ev": 4.75, "failures": [], "structure_from_the_learned_potential": {"cubic_cell_side_angstrom": 11.277, "positions_angstrom": {"O": [[2.296, 10.178, 6.321], [7.501, 0.111, 2.881], [11.119, 6.183, 4.226], [7.855, 5.103, 0.601], [0.493, 3.619, 8.426], [1.298, 4.246, 5.858], [3.127, 8.518, 4.545], [10.026, 1.032, 9.2], [7.565, 3.128, 9.861], [6.739, 8.371, 7.868], [5.569, 9.397, 11.132], [4.294, 7.025, 7.921], [10.088, 4.671, 6.271], [4.954, 1.238, 2.671], [8.301, 9.013, 10.187], [1.252, 5.516, 10.06], [3.127, 7.919, 10.523], [2.485, 5.517, 4.015], [8.626, 2.534, 7.439], [10.702, 10.02, 7.966], [11.107, 10.497, 11.02], [10.653, 0.702, 2.167], [4.022, 0.753, 7.522], [5.5, 4.458, 7.574], [7.519, 4.071, 5.868], [5.633, 9.598, 3.266], [3.525, 3.664, 2.634], [4.562, 0.698, 10.981], [0.434, 8.11, 5.97], [1.332, 0.809, 7.99], [7.712, 5.487, 8.336], [10.339, 6.757, 7.545], [4.46, 9.742, 8.855], [0.864, 8.414, 3.188], [8.88, 10.082, 1.316], [0.275, 10.914, 4.474], [5.533, 1.661, 5.595], [3.104, 3.31, 0.067], [2.917, 3.04, 8.196], [5.043, 5.963, 3.613], [1.018, 2.187, 10.463], [6.028, 3.463, 3.752], [7.066, 7.77, 1.524], [8.382, 8.795, 3.952], [3.594, 5.128, 9.5], [3.845, 7.65, 2.099], [4.259, 3.992, 5.489], [3.232, 9.995, 1.271], [10.819, 2.027, 6.12], [10.402, 5.281, 1.754], [2.7, 2.163, 5.871], [2.29, 1.149, 1.571], [6.268, 6.97, 9.993], [4.906, 5.505, 0.918], [10.786, 7.938, 9.822], [5.808, 2.228, 8.414], [1.302, 2.425, 3.736], [1.942, 8.666, 8.391], [9.675, 3.56, 3.758], [8.13, 1.58, 4.939], [2.503, 10.716, 3.555], [7.756, 2.424, 2.442], [6.434, 6.508, 5.927], [9.572, 2.715, 0.936], [1.78, 6.113, 1.647], [7.76, 0.844, 0.043], [6.828, 11.153, 9.148], [5.681, 2.758, 0.396], [10.423, 7.82, 1.219], [2.289, 10.779, 9.892], [7.839, 5.401, 3.276], [1.561, 6.285, 7.523]], "Pb": [[8.841, 0.179, 7.467], [10.254, 5.383, 9.482]], "Ta": [[2.753, 6.72, 8.978], [0.241, 6.763, 2.443], [0.166, 5.913, 6.08], [1.066, 0.753, 3.016], [1.111, 2.569, 7.003], [6.359, 1.671, 10.323], [0.412, 0.623, 9.751], [2.145, 3.83, 9.821], [0.129, 8.364, 7.995], [9.936, 9.065, 11.2], [3.615, 5.763, 2.363], [2.948, 10.661, 7.98], [8.959, 4.149, 2.025], [7.481, 9.385, 2.608], [4.471, 2.616, 6.908], [6.55, 9.363, 9.485], [1.357, 9.397, 4.809], [8.807, 1.008, 1.599], [6.436, 1.664, 3.867], [7.246, 3.663, 8.062], [3.823, 9.289, 3.001], [6.505, 5.153, 4.497], [9.222, 3.037, 5.51], [3.988, 1.939, 1.126], [2.703, 3.704, 4.425], [3.684, 9.69, 10.796], [6.498, 6.353, 0.447], [6.132, 6.541, 7.745]]}}, "structure_relaxed_by_dft": {"cubic_cell_side_angstrom": 11.188, "positions_angstrom": {"O": [[2.32, 10.071, 6.269], [7.475, 0.091, 2.879], [10.889, 6.189, 4.263], [7.988, 5.145, 0.455], [0.436, 3.593, 8.385], [1.239, 4.297, 5.812], [3.147, 8.384, 4.56], [9.856, 1.045, 9.198], [7.525, 3.079, 9.769], [6.734, 8.344, 7.759], [5.603, 9.393, 11.084], [4.236, 6.961, 7.851], [9.922, 4.619, 6.371], [4.913, 1.145, 2.65], [8.312, 8.935, 10.129], [1.237, 5.47, 9.998], [3.185, 7.869, 10.459], [2.126, 5.499, 3.653], [8.467, 2.432, 7.356], [10.803, 10.047, 8.148], [11.068, 10.375, 10.999], [10.593, 0.692, 2.143], [3.983, 0.789, 7.433], [5.408, 4.423, 7.436], [7.422, 4.061, 5.788], [5.653, 9.472, 3.36], [3.502, 3.606, 2.605], [4.506, 0.685, 10.883], [0.365, 8.123, 5.966], [1.33, 0.826, 7.884], [7.591, 5.454, 8.27], [10.124, 6.815, 7.52], [4.495, 9.683, 8.793], [0.983, 8.285, 3.157], [8.872, 9.971, 1.369], [0.251, 10.814, 4.451], [5.498, 1.686, 5.557], [3.044, 3.338, 0.129], [2.852, 3.055, 8.09], [4.829, 5.846, 3.583], [1.053, 2.088, 10.329], [5.92, 3.405, 3.686], [7.076, 7.721, 1.535], [8.409, 8.669, 4.022], [3.582, 5.059, 9.431], [3.926, 7.571, 2.054], [4.128, 4.049, 5.39], [3.21, 9.885, 1.313], [10.699, 2.001, 6.059], [10.478, 5.115, 1.782], [2.639, 2.189, 5.761], [2.274, 1.121, 1.556], [6.241, 7.02, 9.905], [4.991, 5.409, 0.845], [10.794, 7.818, 9.82], [5.68, 2.26, 8.395], [1.233, 2.445, 3.682], [1.991, 8.585, 8.343], [9.57, 3.582, 3.741], [8.071, 1.535, 4.896], [2.516, 10.624, 3.577], [7.702, 2.409, 2.411], [6.342, 6.5, 5.798], [9.493, 2.667, 0.872], [1.855, 6.143, 1.331], [7.656, 0.766, 0.058], [6.837, 11.096, 9.019], [5.646, 2.736, 0.424], [10.409, 7.661, 1.317], [2.291, 10.687, 9.813], [7.643, 5.333, 3.088], [1.415, 6.309, 7.538]], "Pb": [[8.78, 0.142, 7.389], [10.078, 5.336, 9.422]], "Ta": [[2.715, 6.665, 8.988], [0.4, 6.584, 2.483], [0.034, 5.917, 6.096], [1.073, 0.735, 3.003], [1.078, 2.573, 6.946], [6.297, 1.644, 10.232], [0.347, 0.534, 9.62], [2.089, 3.775, 9.758], [0.159, 8.307, 7.999], [9.923, 8.927, 0.02], [3.57, 5.695, 2.123], [2.959, 10.578, 7.924], [8.913, 4.111, 1.968], [7.491, 9.274, 2.687], [4.393, 2.65, 6.808], [6.552, 9.297, 9.416], [1.357, 9.309, 4.779], [8.746, 0.967, 1.569], [6.396, 1.624, 3.826], [7.138, 3.622, 7.977], [3.845, 9.178, 3.039], [6.35, 5.112, 4.396], [9.118, 3.027, 5.472], [3.962, 1.955, 1.152], [2.566, 3.754, 4.333], [3.711, 9.677, 10.755], [6.555, 6.332, 0.414], [6.069, 6.547, 7.624]]}}, "run_times": ["melt and quench on the learned potential PET-MAD-S 1.6 (with VASP's single points, to correct its pressure), 6 runs (102 atoms): 3,598 to 12,941 s each on 4 vCPUs (AMD EPYC, Intel Xeon).", "r²SCAN+rVV10 relaxation in VASP, 6 runs (102 atoms): 1,258 to 2,185 s each on 16 vCPUs (AMD EPYC).", "r²SCAN response to a field in VASP, 4 runs (102 atoms): 3,271 to 7,019 s each on 16 vCPUs (AMD EPYC).", "r²SCAN+rVV10 force constants in VASP, 4 runs (102 atoms): 720 to 1,387 s each on 16 vCPUs (AMD EPYC, Intel Xeon).", "r²SCAN+rVV10 elastic constants in VASP, 6 runs (102 atoms): 1,042 to 2,281 s each on 16 vCPUs (AMD EPYC, Intel Xeon).", "HSE06 levels in VASP, 4 runs (102 atoms): 291 to 433 s each on 16 vCPUs (AMD EPYC, Intel Xeon).", "r²SCAN optical spectrum in VASP, 4 runs (102 atoms): 731 to 961 s each on 16 vCPUs (AMD EPYC, Intel Xeon)."]}